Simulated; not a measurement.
{"property": "core-level binding energies and their shifts (XPS)", "surface": "AlN(0001), with NH₂ on three in four of the top Al atoms and NH₃ on the rest", "species": "ZrCl4 (zirconium tetrachloride), adsorbed whole. Its Zr is bonded to 3 N of the surface. It accepts 5 hydrogen bonds.", "structure_from": "r²SCAN+rVV10 in our DFT code relaxed it, after a search with a learned potential. It's the lowest structure found in which the adsorbate stays whole, and its reactions, which may lead lower, weren't searched for. In that functional it lies at -1.73 eV from the clean slab and the free adsorbate.", "series": ["Core levels after adsorption of the compounds MCl4 on AlN(0001), with NH₂ on three in four of the top Al atoms and NH₃ on the rest, changing the central atom M", "Core levels after adsorption of ZrCl4 on NHx-ended nitrides, changing the nitride", "Core levels after adsorption of ZrCl4 on AlN(0001), changing how the surface is ended"], "slab": "The slab was cut from the bulk crystal, with 4 bilayers, and H on three in four of the back's N atoms, which fills its bands. The lowest 2 bilayers and those H are held. The best arrangements from annealing with the learned potential PET-MAD-S were at most 0.01 eV lower in DFT. Here its cell has 60 N, 48 Al, 36 H, Zr and 4 Cl in all, on 1.00 nm², which makes 1.00 of the added species per nm². The slab is undoped, so the field of the crystal's spontaneous polarisation isn't screened by carriers. Its lowest empty level lies at its back, which narrows its gap and can take an adsorbate's electron.", "definition": "A binding energy is the energy that takes one electron out of that atom's core shell, with the other electrons relaxed and the nuclei held, as in the main line of an X-ray photoelectron spectrum (XPS). It counts from the clean face's vacuum level, with the substrate's own lines held where they are on the clean face, as spectra are aligned in practice. A measured spectrum counts from the sample's Fermi level, and so lies several eV lower, so it's the distances between the lines here, the substrate's included, that compare with one. A shift is this line less the other, so that a positive one is a higher binding energy. Its initial-state part is the change in the depth of the shell's Kohn–Sham level without a hole, and its final-state part is the rest, which is negative where the hole is better screened. Satellites, multiplets and vibrations are left out.", "method": "Plane-wave PAW DFT in VASP 6.6.1, in r²SCAN, HSE06 and PBEsol, all on that one structure, with a cutoff of 450 eV, real-space projectors, Gaussian smearing of 0.05 eV, the Γ point, and the Coulomb kernel cut off across the vacuum. The PAW files are N_GW, Al_GW, H, Zr_sv and Cl_GW. Each energy is the difference of two self-consistent total energies, with and without the hole (ΔSCF). The hole is spherical and has no spin, and the rest of the core is frozen. The runs have no spin. The electron leaves the slab. Our own classical correction turns the thin slab, with a hole in every cell, into a thick solid with one hole. It treats the hole as a charge in a layered dielectric (after Komsa and Pasquarello, Phys. Rev. Lett. 110, 095505, 2013), whose permittivity is the slab's own answer to a field in r²SCAN. With a hole the bands' fillings are held, with few or no empty bands, so VASP's warnings of too few bands and of their order are expected. The energy is minimised until a step gains under 3 meV, or for at most 16 steps (twice, if those still gain over 30), in PBEsol from the ground state's orbitals, and then in each other functional from the last one's. That aims at the state which grows out of the ground state, though where the hole pulls an empty level down, electrons can drift into it. Charges are Bader's, from critic2, and count the hole's own. They're only a rough guide to a shift, since a hole makes its atom's basin swell, and the border between two atoms of one element moves easily. So a species' gain of Bader electrons overstates what the hole draws from the slab, most of all where its atom is bonded to the surface. A bond here is a distance within about 0.4 Å of the sum of two covalent radii.", "scale": "The calculation gives only differences, so each functional is made to match one measured line of each element, which no shift depends on: Zr 3d5/2 at 178.8 eV from the Fermi level in zirconium (as given by the X-Ray Data Booklet), with HSE06 made to match r²SCAN on ZrCl4 gas instead; Cl 2p3/2 at 207.39 eV in HCl gas (as given by Beach, 1985); N 1s at 405.52 eV in NH3 gas (as given by Jana and Herbert, 2023); Al 2p3/2 at 72.7 eV from the Fermi level in aluminium (as given by Preobrajenski et al., 2021), with HSE06 made to match r²SCAN on AlCl3 gas instead. ", "known_errors": "Our lab check was on OH, water and small molecules on oxides, half of them on TiO₂. r²SCAN missed 14 measured shifts between two lines of one element in one sample by 0.30 eV on average, or 11% of their mean size (HSE06 by 0.31 eV and PBEsol by 0.29 eV), and by 1.1 at most, and had the right sign in 14 of the 14 of 0.2 eV or more. It missed 4 distances between lines of unlike elements by 0.34 eV on average, or 0.16% (HSE06 by 0.26 eV and PBEsol by 0.53 eV), and by 0.5 at most. That met our own marks. It had no case like this one, with such a species on this sort of substrate, so these values' errors may be larger. A transition metal's own line in a compound is less sure: r²SCAN missed 6 measured shifts of Ti, Cr, Fe and Co between gases by 0.45 eV on average, or 18% (HSE06 by 0.30 eV). The scale of Zr and Al is set in a metallic crystal, and carries over to other materials less well. On such scales r²SCAN's binding energies of gases were off from measurements by -0.1 to +0.1 eV for Sn, -1.2 to -0.3 eV for Ti, -1.1 to -0.3 eV for Cr, +0.3 to +0.4 eV for Fe and +0.2 to +0.9 eV for Co (at most 0.3%), and no other element was tested. A distance between such a line and another element's has that error too, and shifts between like compounds should be surer. On the molecules by which we chose the PAW files, r²SCAN's shifts differed on average from those of all-electron PySCF, whose whole core relaxes, by 0.05 eV for Zr (2%; 4 molecules; 0.05 eV in the final-state part alone), 0.09 eV for Cl (3%; 7 molecules; 0.03 eV in the final-state part alone), 0.04 eV for N (1%; 8 molecules; 0.02 eV in the final-state part alone) and 0.15 eV for Al (6%; 6 molecules; 0.09 eV in the final-state part alone). In tests on a few insulators and semiconductors, a line moved by 0.03 eV on average and 0.16 at most with the holes twice as far apart, at the same coverage (21 holes, in PBEsol); by 0.03 eV on average and 0.10 at most with a thicker slab (9 holes, in PBEsol); by 0.01 eV on average and 0.08 at most with a finer k-mesh (15 holes, in PBEsol); by 0.03 eV on average and 0.13 at most with a cutoff of 600 eV and exact projectors (9 holes, in r²SCAN). Between our thin slabs of one compound, the distance of the substrate's own lines from each other varies by up to about 0.4 eV (0.7 in SrTiO₃). No shift of a surface species from a free molecule was checked against measurements, and such a one also has the error of the face's vacuum level. The lines are for this coverage, and include the field of the species in the other cells. In three PBEsol tests outside metals, a quarter of the coverage moved a line by 0.14 to 0.37 eV, or 14 to 27% of the species' change to the vacuum level. A line also depends on its structure: bonds 0.02 Å shorter moved one molecule's Hf 4f by 0.22 eV.", "substrate": {"about": "Its own lines are of a hole on one atom near the clean slab's middle, which is only 6 Å under its outermost atoms, moved by their initial-state shifts to the mean of that element's atoms there.", "doubt": "This polar slab has a field of its own, which tilted the inner levels by about 0.38 eV a bilayer in a PBEsol test of one ending. That lowers the top's lines against the substrate's own by roughly 0.55 eV, which isn't taken out, and can be most of a shift.", "binding_energy_eV": {"Al 2p3/2": {"r²SCAN": 77.44, "HSE06": 77.35, "PBEsol": 77.28}, "N 1s": {"r²SCAN": 400.7, "HSE06": 400.76, "PBEsol": 400.84}}, "standard_deviation_of_those_atoms'_levels_in_r²SCAN_eV": {"Al": 0.2, "N": 0.01}, "electronic_permittivity_in_the_slab's_middle_in_r²SCAN": 4.3, "change_of_the_vacuum_level_from_the_clean_face's_in_r²SCAN_eV": 2.81}, "lines": [{"line": "Zr 3d5/2", "atom": "Zr1", "which_is": "Zr in ZrCl4, bonded to 4 Cl, and to 3 N of the surface", "atoms_like_it_with_itself": 1, "bond_lengths_ang": {"Cl": [2.48, 2.49, 2.54, 2.55], "surface N": [2.27, 2.41, 2.42]}, "height_over_the_clean_face's_outermost_heavy_atom_ang": 1.7, "binding_energy_eV": {"r²SCAN": 185.45, "HSE06": 185.41, "PBEsol": 185.07}, "shifts": [{"from": "free ZrCl4's Zr bonded to 4 Cl", "eV": {"r²SCAN": -3.9, "HSE06": -3.94, "PBEsol": -3.88}, "initial-state_part_in_r²SCAN_eV": -2.54, "final-state_part_in_r²SCAN_eV": -1.36}], "in_r²SCAN": {"bader_charge_without_and_with_the_hole_e": [2.45, 2.35], "species'_gain_of_bader_electrons_with_the_hole": 0.44, "correction_for_the_hole's_images_already_included_eV": 3.67}}, {"line": "Cl 2p3/2", "atom": "Cl2", "which_is": "Cl in ZrCl4, bonded to Zr", "atoms_like_it_with_itself": 4, "bond_lengths_ang": {"Zr": [2.49]}, "hydrogen_bonds": ["accepted from N, 2.26 Å from the H"], "height_over_the_clean_face's_outermost_heavy_atom_ang": 2.6, "binding_energy_eV": {"r²SCAN": 201.5, "HSE06": 201.48, "PBEsol": 201.62}, "shifts": [{"from": "free ZrCl4's Cl bonded to Zr", "eV": {"r²SCAN": -4.5, "HSE06": -4.54, "PBEsol": -4.38}, "initial-state_part_in_r²SCAN_eV": -3.39, "final-state_part_in_r²SCAN_eV": -1.11}], "in_r²SCAN": {"bader_charge_without_and_with_the_hole_e": [-0.67, 0.04], "species'_gain_of_bader_electrons_with_the_hole": 0.19, "range_of_the_like_atoms'_initial-state_shifts_from_this_one_eV": [-0.31, 0.03], "correction_for_the_hole's_images_already_included_eV": 3.77}}, {"line": "N 1s", "atom": "N3", "which_is": "surface N bonded to 2 H and Al, and to Zr of the species", "atoms_like_it_with_itself": 3, "bond_lengths_ang": {"H": [1.02, 1.02], "Al": [1.88], "species Zr": [2.42]}, "hydrogen_bonds": ["accepted from N, 2.39 Å from the H", "donated to Cl, 2.50 Å from the H", "donated to N, 2.29 Å from the H"], "height_over_the_clean_face's_outermost_heavy_atom_ang": 0.0, "binding_energy_eV": {"r²SCAN": 401.5, "HSE06": 401.54, "PBEsol": 401.52}, "shifts": [{"from": "the substrate's own line", "eV": {"r²SCAN": 0.8, "HSE06": 0.79, "PBEsol": 0.68}, "initial-state_part_in_r²SCAN_eV": 0.13, "final-state_part_in_r²SCAN_eV": 0.67}], "in_r²SCAN": {"bader_charge_without_and_with_the_hole_e": [-1.59, -1.42], "range_of_the_like_atoms'_initial-state_shifts_from_this_one_eV": [-0.02, 0.19], "correction_for_the_hole's_images_already_included_eV": 3.48}}], "agreement_of_the_functionals": {"shifts_whose_sign_they_agree_on": 3, "shifts_whose_sign_they_disagree_on": 0, "their_mean_span": "0.11 eV, or 4% of the shifts' mean size"}, "clean_face's_top_atoms'_binding_energies_in_r²SCAN_eV": ["N bonded to 2 H and Al, 0.0 Å deep: 401.50", "N bonded to 3 H and Al, 0.0 Å deep: 403.39", "N bonded to 4 Al, 2.5 Å deep: 400.50"], "structure": {"about": "In Å, with z along the outward normal. The atoms with lines are numbered, and the rest of the species and the slab's nearest atoms follow.", "cell_ang": [[10.752, 0.0, 0.0], [-5.376, 9.311, 0.0], [0.0, 0.0, 24.0]], "atoms": ["Zr1 0.00 0.00 0.00", "Cl2 0.06 2.29 0.98", "N3 -1.10 -1.40 -1.64", "Cl -2.39 0.03 0.90", "Cl 2.32 0.01 1.04", "Cl 0.03 -2.27 1.00", "H -2.01 -1.16 -1.26", "H -0.95 -2.34 -1.27", "Al -1.18 -1.54 -3.51", "H -3.50 0.10 -0.90", "H 0.96 2.87 -1.00", "N 1.47 0.00 -1.72", "H 0.90 -2.88 -1.03", "H -2.91 -2.88 -1.20", "N -1.07 1.39 -1.65", "H -0.90 2.34 -1.30", "H -1.99 1.20 -1.26", "H 2.12 -0.74 -1.42", "H 2.02 0.81 -1.43", "H 3.85 1.00 -0.91", "H 4.03 -1.00 -0.90", "N -2.09 0.00 -4.13", "N 0.61 -1.57 -4.15", "N -4.18 -0.01 -1.67", "N -2.07 -3.10 -4.12", "H -1.74 -4.43 -0.98", "N -1.02 -4.60 -1.67", "N -3.75 -3.19 -1.66", "N 1.65 3.24 -1.67", "N 1.62 -3.23 -1.66"]}, "run_times": ["the ground state of a slab in VASP, in PBEsol and then r²SCAN and then HSE06, with its answer to a field (149 atoms): 1,213 s on 16 vCPUs (AMD EPYC).", "a core hole of a slab in VASP, in PBEsol and then r²SCAN and then HSE06, 3 runs (149 atoms): 426 to 823 s each on 16 vCPUs (AMD EPYC, Intel Xeon)."]}